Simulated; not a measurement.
{"formula": "Mg2Ga2SeS4", "space_group": "P-3m1", "property": "point defect", "of": {"defect": "N on S's site", "site": ["S", "2d", "1/3", "2/3", 0.3971]}, "method": {"name": "HSE06 supercell at one k-point, with the atoms held where r²SCAN+rVV10 left them after a search in PBEsol, and corrected for its size", "program": "VASP 6.6.1, with our DFT code for the band gap and the permittivities, and pydefect 0.10.1 for the correction", "known_error": "Only two deep acceptors' levels were checked, which were 0.06 and 0.13 eV deeper than measured."}, "notes": ["Charges from +1 to −1 were calculated, in a supercell of 63 atoms whose images lie 9.9 Å apart. There, at one mean-value k-point, away from Γ, VASP relaxed eleven defect structures with PBEsol, and then, with r²SCAN+rVV10, the best at each charge that the defect held. A relaxation stops, often at its first step in the second functional, once it is predicted to gain under 4 meV more in the first or 8 meV in the second, and that gain is counted. One that runs out of steps may have up to 50 meV left. The size correction (after Kumagai and Oba) uses a static permittivity of 7.3 to 10.8 by axis. Of two sites it is on the one that is lowest at a charge of −1, by 0.07 eV in PBEsol. Its other charges were started only there, and on another site its levels may differ.", "Only the nearest neighbours are listed, so longer bonds may be left out."], "caution": "Some of these results are doubtful; see the notes after them.", "values": {"host_band_gap_eV": 1.34, "stable_charges": [0, -1], "transition_levels": [{"charges": "0/-1", "above_valence_band_eV": null, "below_conduction_band_eV": null}]}, "structure": {"cell": {"a": 3.734, "c": 15.343}, "sites": [["Mg", "2d", "1/3", "2/3", 0.1056], ["Ga", "2d", "1/3", "2/3", 0.6661], ["Se", "1a", 0, 0, 0], ["S", "2d", "1/3", "2/3", 0.3971], ["S", "2d", "1/3", "2/3", 0.8084]], "relaxed_in": "r²SCAN+rVV10", "starting_structure": "a calculated one, made by putting other elements into a structure from the Materials Project or the Crystallography Open Database and relaxing it with the learned potential PET-OMat"}, "ground_state": {"method": "r²SCAN+rVV10", "program": "our DFT code", "energy_above_hull_meV_per_atom": 42, "magnetic_order": "none"}, "notes_on_the_results": {"notes": ["VASP then ran HSE06 on two of the defect's structures and on the perfect cell, with the atoms held. Those are the states that were stable in r²SCAN or might become so, and the hybrid hasn't tested any other charge. The valence-band top is the perfect cell's highest level, moved by r²SCAN's step from its k-point to the true top, and the gap of 1.3 eV is HSE06's by our DFT code.", "A carrier is widely spread in the hybrid. In so small a cell its exchange with itself and the size correction then make its level too deep, so that isn't settled. In our tests such acceptors came out 0.15 to 0.35 eV deeper than measured.", "As the Fermi level rises through the gap, the defect's charge goes from 0 to −1. (0/−1) isn't settled, and came out 0.20 eV above the valence-band top and 1.14 eV below the conduction-band bottom. No positive state was found to be stable in the gap.", "Counting from the valence-band top, the study from r²SCAN+rVV10's energies, in the same gap, has (0/−1) shallow, about 0.16 eV from the valence-band top by a hydrogen-like model.", "At a charge of −1, it has 3 Ga at 1.93 Å, where S had 3 Ga at 2.36 Å, and lies 0.4 Å off the site. At a charge of 0, with one unpaired electron and 93% of the atoms' spin on seven Se, it has 3 Ga at 1.93 Å, where S had 3 Ga at 2.36 Å, and lies 0.3 Å off the site.", "At a charge of 0 a carrier has a wide orbital, which in so small a cell gains up to 0.10 eV too much by exchange with itself, so it may be bound that much less.", "The remaining notes are on the crystal's structure and ground state.", "At its size, the gap in r²SCAN+rVV10 is typically 20 to 40% too narrow, by our tests, and can be under half the real one."]}, "run_times": {"this_property": ["Our DFT code, r²SCAN single point (9 atoms, 72 k-points): 4 s on 4 vCPUs (Intel Xeon 6975P-C).", "Our DFT code, r²SCAN single point (9 atoms, 300 k-points): 3 s on 16 vCPUs (AMD EPYC).", "Our DFT code, r²SCAN single point with band energies, 3 runs (9 atoms, 144 k-points): from 10 s (bands at 4 k-points) to 38 s (bands at 95 k-points) on 4 vCPUs, summing to 61 s.", "Our DFT code, HSE06 single point (9 atoms, 98 k-points): 23 s on 16 vCPUs (Intel Xeon).", "Our DFT code, r²SCAN DFPT Γ-point phonons, permittivity and Born charges with their ground state (9 atoms, 144 k-points, 432-point k-mesh for the density and further k-points of its own for the field's response): 3.1 min on 4 vCPUs (Intel Xeon 6975P-C).", "pydefect, finite-size charge corrections, 11 runs: 1 to 3 s each on 4 vCPUs, summing to 23 s.", "Its runs, timed or not, include those on the perfect crystal, and the semilocal search for the defect's structures."]}}